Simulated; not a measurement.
{"layers_of": "chd", "formula": "C6H8", "series": "Only the coverage changes.", "abbreviations": {"chd": "1,3-cyclohexadiene, C6H8"}, "face": "RuAl(100)", "about": "Part of a network of reactions for the thermal atomic layer deposition of RuAl on itself. The slab was cut from the crystal at rev-vdW-DF2's lattice (a = 2.993 Å), and is 8.8 Å thick, with its lowest 57% of atoms held and Al outermost. In rev-vdW-DF2 it had the lowest surface energy of 8 endings of 5 low-index faces that aren't polar, each in its smallest cell, at chemical potentials midway between those of the film's equilibria with its two neighbouring solids. In rev-vdW-DF2's tests of this slab with Cl, CO and an adatom, a finer k-mesh than the energies' moved an energy of adsorption by up to 0.02 eV (0.9%), a wider cell (where the site was the same) by 0.02 eV (0.9%), and more held layers by 0.02 eV (1.2%), where the percentages are of those energies' mean size.", "method": "Plane-wave PAW DFT in our DFT code. rev-vdW-DF2 made the structures and vibrations, from starts that learned potentials proposed, and r²SCAN+rVV10, optB88-vdW and RPBE are single points on those structures. optB88-vdW is close kin to rev-vdW-DF2, so their agreement shows little. RPBE has no dispersion, so it binds large fragments too weakly, to the slab and to each other. A star marks what is adsorbed. Energies are electronic, with no zero-point energy unless they say so. PET-MAD ran with D3 dispersion. The slab is Al72Ru54, with its lowest 72 atoms held, in a cell of 1.61 nm² by 27.5 Å, with a dipole correction. Its k-mesh is 2×2 shifted for structures and 3×3 for energies, which are extrapolated from a Gaussian smearing of 0.2 eV. Each energy had a search for lower electronic states. rev-vdW-DF2's also tested for a magnet, and the other methods have spin only where it found one. Each layer is the lowest that was found with every copy whole and touching the slab, and with no atom of the slab over about 1.8 Å from its site. It has to repeat with the cell, so an order that doesn't fit is missed. Copies may not come within bonding distance, of about 1.25 single bonds, except by metal, Si or B atoms, or as bare P. Nothing here tests a layer against breaking up, or against a compound of the film. The cell holds only a few copies, and some counts can't pack evenly in it. So where the binding jumps, and by how much, depends on the cell as well as on the ligand. ", "known_errors": ["Against 9 binding energies of H, O and small molecules on Ru, Rh and Ir, derived from measurements, the mean absolute error was 0.33 eV (29% of the mean size) in rev-vdW-DF2, 0.49 (43%) in r²SCAN+rVV10, 0.33 (29%) in optB88-vdW and 0.29 (25%) in RPBE. In rev-vdW-DF2, all of them were too strong. RPBE's error is mostly that of NH₃ and two alkanes, which it binds too weakly or not at all. In rev-vdW-DF2, 7 differences between them of over 0.2 eV (0.61 on average) were 25% off, and 100% had the right sign. So rev-vdW-DF2 missed our pass mark (0.2 eV and 25%, with differences under 50% off and 85% right in sign). Trends between faces are barely tested. No measured case had a halogen, a precursor or a large ligand, or was on Mo or a compound.", "Against the 7 densest layers seen in vacuum on Ru and Rh, the mean absolute error was 0.10 of a layer (17% of the mean size) in rev-vdW-DF2, 0.14 (23%) in r²SCAN+rVV10, 0.10 (17%) in optB88-vdW and 0.08 (14%) in RPBE. Ours end where one more molecule binds by under 30 kT, partly at assumed temperatures, and Cl's and Br's were 56% and 31% too dense in rev-vdW-DF2, though slow sticking may limit the measured ones. Against 2 measured falls of binding with coverage on Ru, the mean absolute error was 0.18 eV (41% of the mean size) in rev-vdW-DF2, 0.15 (34%) in r²SCAN+rVV10, 0.18 (40%) in optB88-vdW and 0.07 (16%) in RPBE. So rev-vdW-DF2 met our pass mark (20% in the layers, and 0.2 eV and 50% in the falls). No measured case was of a large ligand, or on Mo or a compound.", "For 42 random fragments and faces, a search twice as long from another seed differed by 0.010 eV a copy on average over 216 counts (4% of their mean change with coverage), and 0.24 at worst, where no atom of the slab had moved by over 0.8 Å. Where one had, it was 0.037 eV a copy on average over 69 counts (11% of their mean change with coverage), and 0.23 at worst.", "In 54 random cases with no spin in the narrower cells, VASP's r²SCAN+rVV10 gave the changes in a copy's mean energy with coverage within 0.011 eV of this program's on average (2.4% of their mean size), and 0.05 eV at worst."], "search": "At each count the learned potential PET-MAD began 80 to 128 relaxations, of ordered and random arrangements and of changes to the lowest. Another learned potential also ranked the lowest, with short anneals. DFT relaxed up to 4 of each count, and a lower one may exist.", "reaction": "chd(g) → chd*", "how_to_read": "A further copy's energy is the mean for those added since the row before. Structures have z from the clean slab's highest atom, and leave out H. Distances between copies leave out H.", "clean_face_in_rev-vdW-DF2": {"sides_Å": [[12.7, 0.0], [0.0, 12.7]], "repeats_of_its_smallest_cell": 18, "work_function_eV": 3.39, "highest_atoms_Å": "Ru 10.58 8.46 -1.25; Ru 6.35 8.46 -1.25; Ru 8.46 6.35 -1.25; Ru 10.58 4.23 -1.25; Ru 2.12 8.46 -1.25; Ru 4.23 6.35 -1.25; Ru 6.35 4.23 -1.25; Ru 8.46 2.12 -1.25; Ru 10.58 0.00 -1.25; Ru 0.00 6.35 -1.24; Ru 2.12 4.23 -1.25; Ru 4.23 2.12 -1.25; Ru 6.35 0.00 -1.25; Ru 8.46 10.58 -1.25; Ru 0.00 2.12 -1.24; Ru 2.12 0.00 -1.25; Ru 4.23 10.58 -1.25; Ru 0.00 10.58 -1.24; Al 10.58 10.58 0.00; Al 6.35 10.58 0.00; Al 8.47 8.46 0.00; Al 10.58 6.35 0.00; Al 2.12 10.58 0.00; Al 4.23 8.46 0.00; Al 6.35 6.35 0.00; Al 8.46 4.23 0.00; Al 10.58 2.12 0.00; Al 0.00 8.46 0.00; Al 2.12 6.35 0.00; Al 4.23 4.23 0.00; Al 6.35 2.12 0.00; Al 8.46 0.00 0.00; Al 0.00 4.23 0.00; Al 2.12 2.12 0.00; Al 4.23 0.00 0.00; Al 0.00 0.00 0.00"}, "layers": [{"copies": 1, "per_nm²": 0.6, "each_further_copy_eV": {"rev-vdW-DF2": -1.76, "r²SCAN+rVV10": -1.7, "optB88-vdW": -1.82, "RPBE": -0.71, "range": "1.11 eV, 74% of their mean size (0.12 eV without RPBE)", "signs": "agree"}, "in_rev-vdW-DF2": {"copies_by_their_bonds": {"C to 1 Al (×3)": 1}, "bonds_to_the_slab_Å": {"C–Al": "2.09 to 2.39"}, "mean_bader_charge_e": -1.58, "work_function_eV": 3.46, "largest_move_of_a_slab_atom_Å": 0.29, "structure_Å": "C 7.70 4.99 2.42; C 7.87 3.62 2.33; C 6.70 2.70 2.27; C 5.56 3.32 3.09; C 5.21 4.77 2.70; C 6.40 5.65 2.30"}}, {"copies": 2, "per_nm²": 1.2, "each_further_copy_eV": {"rev-vdW-DF2": -1.84, "r²SCAN+rVV10": -1.79, "optB88-vdW": -1.93, "RPBE": -0.68, "range": "1.25 eV, 80% of their mean size (0.14 eV without RPBE)", "signs": "agree"}, "mean_of_all_copies_eV": {"rev-vdW-DF2": -1.8, "r²SCAN+rVV10": -1.75, "optB88-vdW": -1.87, "RPBE": -0.69}, "in_rev-vdW-DF2": {"copies_by_their_bonds": {"C to 1 Al (×3)": 2}, "bonds_to_the_slab_Å": {"C–Al": "2.09 to 2.39"}, "to_the_nearest_other_copy_Å": "3.95", "mean_bader_charge_e": -1.57, "work_function_eV": 3.52, "largest_move_of_a_slab_atom_Å": 0.29, "structure_Å": "C 9.81 2.91 2.41; C 10.01 1.55 2.32; C 8.84 0.61 2.26; C 7.70 1.22 3.10; C 7.33 2.66 2.70; C 8.51 3.56 2.29; C 3.46 3.43 2.42; C 3.65 4.80 2.32; C 2.49 5.74 2.26; C 1.34 5.13 3.09; C 0.98 3.69 2.70; C 2.16 2.79 2.29"}}, {"copies": 3, "per_nm²": 1.9, "each_further_copy_eV": {"rev-vdW-DF2": -1.79, "r²SCAN+rVV10": -1.74, "optB88-vdW": -1.87, "RPBE": -0.49, "range": "1.38 eV, 94% of their mean size (0.13 eV without RPBE)", "signs": "agree"}, "mean_of_all_copies_eV": {"rev-vdW-DF2": -1.8, "r²SCAN+rVV10": -1.74, "optB88-vdW": -1.87, "RPBE": -0.62}, "in_rev-vdW-DF2": {"copies_by_their_bonds": {"C to 1 Al (×4)": 2, "C to 1 Al (×3)": 1}, "bonds_to_the_slab_Å": {"C–Al": "2.08 to 2.54"}, "to_the_nearest_other_copy_Å": "3.56 to 3.90", "mean_bader_charge_e": -1.56, "work_function_eV": 3.58, "largest_move_of_a_slab_atom_Å": 0.29, "structure_Å": "C 9.85 1.45 2.39; C 9.96 2.83 2.35; C 8.76 3.70 2.28; C 7.62 3.03 3.07; C 7.35 1.56 2.68; C 8.57 0.73 2.28; C 7.70 7.73 2.42; C 7.86 9.10 2.33; C 6.69 10.01 2.28; C 5.55 9.38 3.11; C 5.21 7.93 2.71; C 6.40 7.06 2.30; C 1.38 11.28 2.39; C 1.55 9.91 2.31; C 0.37 9.00 2.25; C -0.76 9.62 3.10; C -1.10 11.07 2.72; C 0.09 11.95 2.29"}}, {"copies": 4, "per_nm²": 2.5, "each_further_copy_eV": {"rev-vdW-DF2": -1.83, "r²SCAN+rVV10": -1.79, "optB88-vdW": -1.94, "RPBE": -0.37, "range": "1.57 eV, 106% of their mean size (0.15 eV without RPBE)", "signs": "agree"}, "mean_of_all_copies_eV": {"rev-vdW-DF2": -1.8, "r²SCAN+rVV10": -1.75, "optB88-vdW": -1.89, "RPBE": -0.56}, "in_rev-vdW-DF2": {"copies_by_their_bonds": {"C to 1 Al (×4)": 2, "C to 1 Al (×3)": 2}, "bonds_to_the_slab_Å": {"C–Al": "2.09 to 2.54"}, "to_the_nearest_other_copy_Å": "3.59", "mean_bader_charge_e": -1.54, "work_function_eV": 3.63, "largest_move_of_a_slab_atom_Å": 0.29, "structure_Å": "C 7.76 7.76 2.38; C 7.91 9.13 2.31; C 6.72 10.03 2.27; C 5.61 9.39 3.12; C 5.27 7.95 2.72; C 6.46 7.08 2.29; C 9.78 2.93 2.42; C 9.96 1.56 2.32; C 8.79 0.63 2.26; C 7.62 1.26 3.05; C 7.30 2.72 2.68; C 8.50 3.60 2.29; C 1.41 11.29 2.38; C 1.56 9.91 2.31; C 0.38 9.01 2.27; C -0.74 9.65 3.12; C -1.08 11.10 2.72; C 0.12 11.97 2.29; C 3.44 3.42 2.42; C 3.60 4.79 2.33; C 2.43 5.72 2.26; C 1.27 5.09 3.05; C 0.95 3.63 2.68; C 2.15 2.75 2.29"}}, {"copies": 5, "per_nm²": 3.1, "each_further_copy_eV": {"rev-vdW-DF2": 0.93, "r²SCAN+rVV10": 1.06, "optB88-vdW": 0.75, "RPBE": 2.17, "range": "1.42 eV, 116% of their mean size (0.31 eV without RPBE)", "signs": "agree"}, "mean_of_all_copies_eV": {"rev-vdW-DF2": -1.26, "r²SCAN+rVV10": -1.19, "optB88-vdW": -1.36, "RPBE": -0.02}, "in_rev-vdW-DF2": {"copies_by_their_bonds": {"C to 1 Al (×2)": 2, "C to 1 Al (×4); H to 1 Al": 2, "C to 1 Al (×3); H to 1 Al": 1}, "bonds_to_the_slab_Å": {"C–Al": "2.03 to 2.54", "H–Al": "2.00 to 2.03"}, "to_the_nearest_other_copy_Å": "3.35 to 3.59", "mean_bader_charge_e": -1.47, "work_function_eV": 4.07, "largest_move_of_a_slab_atom_Å": 0.33, "structure_Å": "C 11.24 10.23 2.13; C 10.50 10.52 3.39; C 10.80 9.97 4.58; C 11.99 9.06 4.76; C 12.92 9.06 3.54; C 12.10 8.96 2.24; C 2.46 7.04 2.07; C 2.10 6.24 3.27; C 2.82 6.23 4.41; C 3.99 7.15 4.63; C 4.06 8.27 3.57; C 3.85 7.69 2.17; C -0.77 0.83 2.41; C 0.58 0.57 2.28; C 1.56 1.71 2.25; C 0.99 2.84 3.12; C -0.42 3.28 2.73; C -1.37 2.14 2.31; C 7.09 11.37 2.38; C 5.72 11.18 2.28; C 4.78 12.32 2.24; C 5.37 13.48 3.07; C 6.80 13.85 2.68; C 7.72 12.68 2.28; C 9.21 4.95 2.36; C 7.84 4.77 2.27; C 6.91 5.93 2.23; C 7.53 7.08 3.05; C 8.98 7.42 2.67; C 9.86 6.24 2.27"}}, {"copies": 7, "per_nm²": 4.3, "each_further_copy_eV": {"rev-vdW-DF2": 1.55, "r²SCAN+rVV10": 1.63, "optB88-vdW": 1.39, "RPBE": 3.37, "range": "1.98 eV, 100% of their mean size (0.24 eV without RPBE)", "signs": "agree"}, "mean_of_all_copies_eV": {"rev-vdW-DF2": -0.45, "r²SCAN+rVV10": -0.38, "optB88-vdW": -0.57, "RPBE": 0.95}, "in_rev-vdW-DF2": {"copies_by_their_bonds": {"C to 1 Al (×2)": 5, "C to 1 Al": 1, "C to 1 Al (×3)": 1}, "bonds_to_the_slab_Å": {"C–Al": "2.03 to 2.32"}, "to_the_nearest_other_copy_Å": "2.97 to 3.29", "mean_bader_charge_e": -1.2, "work_function_eV": 4.22, "largest_move_of_a_slab_atom_Å": 0.34, "structure_Å": "C 6.48 7.42 2.02; C 5.78 7.30 3.32; C 6.38 7.38 4.52; C 7.84 7.69 4.66; C 8.38 8.38 3.40; C 7.99 7.67 2.11; C 3.90 3.65 2.11; C 4.19 4.51 3.27; C 3.47 4.51 4.41; C 2.38 3.51 4.65; C 2.49 2.33 3.66; C 2.59 2.86 2.22; C 12.46 0.80 2.14; C 12.61 0.16 3.48; C 12.13 0.71 4.61; C 11.49 2.07 4.67; C 11.61 2.79 3.32; C 11.30 1.82 2.17; C 10.16 11.21 2.21; C 10.60 10.66 3.51; C 9.94 10.79 4.67; C 8.68 11.58 4.78; C 8.54 12.54 3.58; C 8.76 11.84 2.23; C 2.63 10.85 2.91; C 3.04 12.14 2.42; C 4.37 12.47 2.38; C 5.36 11.44 2.87; C 4.81 10.69 4.08; C 3.43 10.19 3.78; C 0.09 5.71 2.18; C -0.99 6.60 2.12; C -0.60 8.04 2.21; C 0.43 8.17 3.35; C 1.73 7.47 2.96; C 1.45 6.16 2.20; C 7.11 2.52 2.19; C 6.45 2.24 3.51; C 6.62 2.97 4.62; C 7.56 4.13 4.69; C 8.50 4.15 3.48; C 7.73 3.93 2.17"}}, {"copies": 8, "per_nm²": 5.0, "each_further_copy_eV": {"rev-vdW-DF2": 2.89, "r²SCAN+rVV10": 3.14, "optB88-vdW": 2.65, "RPBE": 5.04, "range": "2.39 eV, 70% of their mean size (0.49 eV without RPBE)", "signs": "agree"}, "mean_of_all_copies_eV": {"rev-vdW-DF2": -0.04, "r²SCAN+rVV10": 0.06, "optB88-vdW": -0.17, "RPBE": 1.46}, "in_rev-vdW-DF2": {"copies_by_their_bonds": {"C to 1 Al (×2)": 8}, "bonds_to_the_slab_Å": {"C–Al": "2.00 to 2.07"}, "to_the_nearest_other_copy_Å": "3.00 to 3.08", "mean_bader_charge_e": -1.28, "work_function_eV": 4.58, "largest_move_of_a_slab_atom_Å": 0.43, "structure_Å": "C 12.02 0.40 2.10; C 12.77 0.56 3.38; C 12.15 0.88 4.52; C 10.67 1.11 4.62; C 9.93 1.06 3.25; C 10.87 1.42 2.10; C 5.61 6.73 2.15; C 5.90 6.15 3.47; C 5.68 6.76 4.65; C 5.07 8.11 4.76; C 4.32 8.48 3.47; C 5.07 8.16 2.17; C 4.61 11.93 2.11; C 4.14 12.43 3.43; C 4.82 12.35 4.58; C 6.22 11.83 4.64; C 6.60 11.02 3.40; C 6.11 11.57 2.08; C 3.56 4.10 1.96; C 3.02 5.30 2.66; C 2.70 5.20 3.96; C 2.87 3.89 4.67; C 2.74 2.63 3.74; C 2.54 2.97 2.26; C 7.05 2.42 1.98; C 6.22 2.14 3.17; C 6.47 2.67 4.38; C 7.63 3.55 4.67; C 8.39 4.06 3.42; C 7.73 3.78 2.07; C 0.46 8.90 2.03; C 0.41 8.01 3.21; C 0.91 8.34 4.41; C 1.52 9.67 4.69; C 1.54 10.58 3.44; C 1.67 9.83 2.12; C 9.13 8.86 2.13; C 8.42 8.46 3.38; C 8.64 9.02 4.58; C 9.60 10.15 4.78; C 10.57 10.28 3.59; C 9.86 10.21 2.22; C 10.92 5.59 2.17; C 10.50 6.20 3.45; C 11.07 5.98 4.64; C 12.20 5.02 4.81; C 12.29 4.09 3.60; C 12.25 4.83 2.25"}}, {"copies": 9, "per_nm²": 5.6, "each_further_copy_eV": {"rev-vdW-DF2": 3.65, "r²SCAN+rVV10": 3.69, "optB88-vdW": 3.71, "RPBE": 6.89, "range": "3.24 eV, 72% of their mean size (0.06 eV without RPBE)", "signs": "agree"}, "mean_of_all_copies_eV": {"rev-vdW-DF2": 0.37, "r²SCAN+rVV10": 0.46, "optB88-vdW": 0.26, "RPBE": 2.07}, "in_rev-vdW-DF2": {"copies_by_their_bonds": {"C to 1 Al (×2)": 9}, "bonds_to_the_slab_Å": {"C–Al": "2.00 to 2.12"}, "to_the_nearest_other_copy_Å": "2.84 to 2.93", "mean_bader_charge_e": -1.25, "work_function_eV": 4.54, "largest_move_of_a_slab_atom_Å": 0.32, "structure_Å": "C 11.50 10.10 2.08; C 11.08 10.50 3.45; C 11.41 9.86 4.58; C 12.17 8.58 4.62; C 12.77 8.20 3.26; C 11.99 8.65 2.03; C 10.01 5.51 2.11; C 10.39 6.03 3.45; C 9.77 5.75 4.61; C 8.60 4.85 4.72; C 8.14 4.30 3.36; C 8.57 5.02 2.08; C 9.78 1.74 2.11; C 10.13 2.13 3.51; C 9.80 1.44 4.61; C 9.03 0.17 4.59; C 8.57 -0.23 3.18; C 9.41 0.26 2.01; C 5.08 4.69 2.16; C 4.74 4.16 3.49; C 4.86 4.81 4.67; C 5.36 6.20 4.77; C 6.12 6.61 3.49; C 5.50 6.16 2.16; C 2.44 10.22 2.05; C 1.76 10.59 3.32; C 2.14 10.17 4.54; C 3.18 9.13 4.72; C 3.99 8.93 3.44; C 3.23 8.92 2.13; C 5.63 1.52 2.13; C 6.28 1.74 3.46; C 5.85 1.22 4.62; C 4.72 0.26 4.72; C 4.15 -0.15 3.35; C 5.00 0.13 2.10; C 1.83 5.52 2.09; C 2.35 5.98 3.38; C 1.79 5.75 4.58; C 0.51 5.01 4.74; C -0.01 4.36 3.45; C 0.39 5.01 2.12; C 1.54 1.93 1.99; C 2.16 2.43 3.22; C 1.93 1.93 4.45; C 0.96 0.83 4.67; C 0.08 0.59 3.43; C 0.86 0.58 2.11; C 6.83 9.78 2.17; C 6.62 10.31 3.56; C 7.24 9.83 4.65; C 8.28 8.77 4.62; C 8.71 8.35 3.19; C 8.25 9.23 2.04"}}], "denser_layers": "The search stopped once further copies bound over 3.5 eV more weakly than a lone one on PET-MAD. Beyond 4 in the cell further copies are unbound against chd(g) in every method, so those rows are forced packings. A real layer may saturate well before that.", "whether_the_methods_agree_on_further_copies": {"margin_eV": 0.05, "on_each_member's_sign": {"agree": 8, "disagree": 0}, "on_each_pair's_order": {"agree": 23, "disagree": 3, "too_close_to_tell": 2}}, "run_times": ["a search for a fragment's layers with the learned potential PET-MAD (252 atoms): 9,763 s on 16 vCPUs (AMD EPYC).", "anneals by molecular dynamics, and relaxations with a learned potential, and not DFT, 8 runs (140 to 252 atoms): 37 to 66 s each on one shared H100.", "relaxations with a learned potential, and not DFT, 8 runs (140 to 252 atoms): 2 to 4 s each on one shared H100.", "rev-vdW-DF2 relaxation of a slab in our DFT code, 28 runs (126 to 252 atoms): 84 to 606 s each on 16 vCPUs (AMD EPYC).", "rev-vdW-DF2 single point on a slab in our DFT code, with a search for lower electronic states, 7 runs (126 to 196 atoms): 52 to 583 s each on 16 vCPUs (AMD EPYC).", "r²SCAN+rVV10 single point on a slab in our DFT code, with a search for lower electronic states, 6 runs (126 to 196 atoms): 254 to 462 s each on 16 vCPUs (AMD EPYC).", "optB88-vdW single point on a slab in our DFT code, with a search for lower electronic states, 6 runs (126 to 196 atoms): 91 to 152 s each on 16 vCPUs (AMD EPYC).", "RPBE single point on a slab in our DFT code, with a search for lower electronic states, 6 runs (126 to 196 atoms): 63 to 110 s each on 16 vCPUs (AMD EPYC).", "rev-vdW-DF2 single point on a slab in our DFT code, with a search for lower electronic states, 3 runs (224 to 252 atoms): 254 to 416 s each on 32 vCPUs (AMD EPYC).", "r²SCAN+rVV10 single point on a slab in our DFT code, with a search for lower electronic states, 3 runs (224 to 252 atoms): 229 to 344 s each on 32 vCPUs (AMD EPYC).", "optB88-vdW single point on a slab in our DFT code, with a search for lower electronic states, 3 runs (224 to 252 atoms): 86 to 96 s each on 32 vCPUs (AMD EPYC).", "RPBE single point on a slab in our DFT code, with a search for lower electronic states, 3 runs (224 to 252 atoms): 55 to 77 s each on 32 vCPUs (AMD EPYC)."]}